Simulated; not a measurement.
{"material": "amorphous Si₃₃H₂₈N₂₈C₁₁ at 2.725 g/cm³", "nominal_atomic_percent": {"C": 11.0, "H": 28.0, "N": 28.0, "Si": 33.0}, "how_its_cells_were_made": "Learned potentials (NEPs) cooled 6 melts of about 124 atoms (starting temperature 3800 to 4000 K) at 8.6 to 34 K/ps, at the stated density. Of several coolings of each, the amorphous one of lowest energy was annealed by the learned potential PET-MAD. The amorphous ones were 1 from NEP89 and 5 from the NEP fitted to PBEsol. VASP, in r²SCAN+rVV10 without spin, then relaxed each glass's atoms at 0 K. Springs hindered gas molecules from forming while it was hot. The density is an input. So fast a quench leaves far more dangling bonds than a real film has, and the composition may really crystallise or unmix.", "cell": "Number 5 of 6. One cell's values scatter about the glass's.", "atoms_in_the_cell": {"C": 13, "H": 35, "N": 35, "Si": 41}, "structure": {"method": "A learned potential's quench, last relaxed in r²SCAN+rVV10 by our DFT code.", "cubic_cell_side_angstrom": 10.376, "positions_angstrom": {"C": [[1.35, 2.16, 0.43], [5.57, 2.52, 3.18], [10.22, 7.74, 10.14], [2.97, 0.91, 2.77], [9.75, 1.08, 7.09], [7.73, 9.39, 4.05], [0.2, 3.74, 8.5], [10.07, 6.52, 7.3], [8.35, 6.71, 4.66], [8.97, 5.94, 1.65], [4.49, 4.74, 6.8], [5.67, 10.13, 2.04], [0.57, 2.28, 4.54]], "H": [[9.62, 9.6, 2.04], [5.52, 5.13, 3.68], [9.12, 7.49, 4.66], [0.18, 2.33, 3.52], [4.3, 2.16, 5.4], [10.07, 4.14, 9.37], [3.47, 4.8, 4.31], [0.46, 7.6, 4.73], [2.83, 3.31, 3.35], [6.44, 0.41, 2.39], [5.22, 8.89, 4.93], [7.15, 0.24, 6.69], [1.39, 9.47, 3.3], [7.77, 1.35, 3.98], [8.46, 9.59, 3.27], [6.97, 10.16, 4.07], [0.14, 3.83, 2.2], [2.71, 7.07, 6.28], [8.06, 8.56, 1.25], [6.14, 9.15, 2.03], [10.0, 10.22, 4.51], [8.04, 0.86, 1.8], [8.23, 9.45, 5.02], [4.01, 5.98, 8.92], [6.49, 3.54, 5.72], [10.06, 8.86, 5.89], [5.72, 1.93, 4.09], [6.06, 1.98, 2.37], [2.35, 5.04, 2.7], [9.96, 1.49, 2.22], [6.79, 6.99, 0.13], [5.42, 6.45, 5.2], [4.14, 6.48, 3.63], [3.06, 2.15, 6.42], [2.48, 6.44, 4.34]], "N": [[1.62, 4.5, 6.16], [1.39, 9.6, 0.69], [8.31, 5.43, 9.45], [5.68, 4.41, 9.28], [9.18, 3.98, 6.06], [7.95, 4.11, 3.64], [4.26, 6.02, 1.04], [8.23, 8.4, 8.31], [7.1, 0.14, 7.71], [3.74, 0.61, 10.25], [2.76, 7.74, 9.28], [3.59, 8.49, 2.25], [3.74, 9.81, 7.65], [2.95, 3.94, 9.06], [9.09, 0.18, 9.96], [1.91, 0.19, 5.74], [5.52, 9.1, 9.59], [3.94, 3.6, 1.19], [5.39, 7.64, 7.6], [2.13, 1.56, 8.13], [0.16, 5.17, 3.96], [6.3, 7.25, 2.63], [7.16, 5.62, 7.07], [4.34, 9.6, 4.8], [3.32, 2.44, 5.47], [1.01, 7.26, 2.33], [6.64, 4.49, 1.34], [1.59, 5.52, 0.3], [4.88, 2.05, 8.04], [0.64, 9.37, 8.09], [8.11, 1.65, 4.89], [7.65, 2.95, 8.09], [8.81, 2.97, 0.54], [6.53, 1.3, 10.13], [2.27, 7.98, 6.29]], "Si": [[1.9, 8.68, 2.17], [4.42, 3.77, 8.27], [6.57, 8.78, 8.25], [1.11, 6.59, 3.9], [8.97, 10.07, 8.26], [7.81, 3.3, 5.12], [8.22, 4.6, 0.65], [8.92, 5.5, 3.42], [3.18, 9.43, 6.05], [1.0, 5.2, 7.65], [4.59, 7.05, 2.36], [7.16, 4.63, 8.46], [1.11, 0.52, 7.27], [9.3, 2.86, 7.57], [5.19, 4.63, 0.52], [2.85, 4.98, 1.34], [7.49, 7.18, 1.41], [6.5, 1.69, 8.45], [6.37, 4.16, 3.0], [3.66, 0.91, 8.52], [2.58, 5.82, 9.15], [8.09, 1.39, 0.43], [0.3, 6.47, 1.0], [5.35, 0.08, 0.26], [4.18, 9.9, 3.1], [4.18, 8.42, 8.62], [5.54, 6.16, 6.63], [9.68, 1.08, 5.22], [8.65, 5.86, 6.26], [3.27, 4.31, 5.66], [3.83, 2.59, 2.55], [2.16, 1.38, 4.47], [0.6, 8.09, 6.74], [2.34, 0.82, 0.92], [10.34, 2.64, 1.35], [9.1, 6.96, 8.86], [1.66, 2.86, 9.22], [0.38, 3.97, 5.13], [1.36, 8.6, 9.53], [9.88, 9.4, 0.62], [6.8, 7.81, 4.31]]}}, "density": {"method": "It's an input.", "g_per_cm3": 2.72}, "pressure": {"method": "The static pressure at that density, in r²SCAN+rVV10 by our DFT code.", "known_error": "It was within 1.5 GPa of VASP's in 19 films. It depends on the quench, and isn't a prediction of a deposited film's stress.", "gpa": 5.9}, "thermal_conductivity": {"method": "Calculated by the harmonic theory of Allen and Feldman, in r²SCAN+rVV10 without spin, by our plane-wave PAW DFT code. That relaxed the cell's atoms again at its volume, to 0.003 eV/Å, and found its force constants by perturbation theory, at 500 eV and the k-point (¼, ¼, ¼). They were interpolated to 4×4×4 wavevectors, with the long-ranged forces of the Born charges. A mode's diffusivity sums its couplings to the others by the heat flux, and we gave that sum's delta function a Gaussian's standard deviation of 1.9 meV, which is four spacings of the lower half of the modes. The modes have Bose–Einstein statistics, and the structure is frozen at every temperature. Anharmonicity, the long free paths of sound waves, any electrons' heat and a film's interfaces are left out.", "known_error": "It failed its check, and can read far too low. For 17 films of silicon nitride, silicon and carbon at room temperature, it gave a median 0.7 of the measured value, and 0.4 to 1.0 for eight in ten. It told them apart no better than one constant does. Hydrogenated silicon came out at a third of the measured value, and a bulk diamond-like carbon at under a tenth. Three carbon films read 0.8 to 1.5 at room temperature, and 0.4 to 0.9 at 100 K.", "cautions": ["Some of these results are doubtful; see the notes after them."], "at_300_k_w_per_m_k": 1.13, "along_x_y_and_z_at_300_k_w_per_m_k": [1.27, 1.18, 0.938], "by_temperature_w_per_m_k": {"100 K": 0.438, "150 K": 0.689, "200 K": 0.878, "250 K": 1.02, "300 K": 1.13, "400 K": 1.28, "500 K": 1.38, "600 K": 1.44}, "notes_on_the_results": {"cautions": ["In this cell, halving or doubling the Gaussian changes the value at 100 K by 15%."]}}, "dielectric_response": {"method": "Perturbation theory in r²SCAN+rVV10 by our DFT code, on a shifted 2×2×2 mesh, with the ions' part from the harmonic modes at Γ. One soft mode can dominate that part in a cell.", "known_error": "These weren't checked against measurements, and defect levels in a quenched cell's gap can inflate them. In 16 cells the electronic constant was a median 7% above that of a method in VASP, and the static one 11%.", "electronic_dielectric_constant": 4.74, "static_dielectric_constant": 9.64, "mean_born_charges_e": {"C": -2.08, "H": -0.15, "N": -2.58, "Si": 2.98}}, "run_times": ["r²SCAN+rVV10 relaxation, perturbation theory with a field and Allen–Feldman sums in our DFT code (124 atoms): 720 s on 16 vCPUs (AMD EPYC)."]}